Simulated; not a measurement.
{"formula": "Na4PuMo4O16", "space_group": "I4_1/a", "property": "magnetic ground state among collinear orders", "method": {"name": "r²SCAN+U (U = 1 eV on Pu and 2.7 eV on Mo)", "program": "dft", "known_error": "Our tests don't give its error for the magnetic order of a compound of Np or Pu, and it can choose the wrong order, or give one to a crystal that really has none."}, "notes": ["The moments are spins alone, and a site's is that within a sphere whose radius is about 0.4 of its atom's shortest bond.", "The values with spin–orbit coupling rest on a further run, with no atom moved and the spins started along c. All the others leave it out. A small change in an actinide's spin doesn't show that the coupling matters little.", "The moments on plutonium are the spins alone, without the orbital moment, which opposes the spin and is usually as large or larger. The real moments on plutonium, and their order, may be quite different, or they may vanish."], "caution": "Some of these results are doubtful; see the notes after them.", "structure": {"origin_choice": 2, "cell": {"a": 11.335, "c": 11.656}, "sites": [["Na", "16f", 0.1169, 0.0299, 0.3459], ["Pu", "4a", 0, 0.25, 0.125], ["Mo", "16f", 0.0895, 0.0678, 0.8717], ["O", "16f", 0.0406, 0.406, 0.7981], ["O", "16f", 0.0603, 0.364, 0.2814], ["O", "16f", 0.0842, 0.4253, 0.0557], ["O", "16f", 0.1793, 0.4567, 0.475]], "relaxed_in": "r²SCAN+U (U = 1 eV on Pu and 2.7 eV on Mo)", "starting_structure": "a calculated one from the Materials Project"}, "values": {"magnetic_order": "ferromagnetic", "kind_of_order_is_decided_in_this_method": false, "net_moment_μB_per_formula_unit": 4.0, "magnetisation_T": 0.12, "site_moments_μB": {"Pu": 3.61}, "with_spin_orbit": {"sizes_of_spin_moments_μB": {"Pu": 3.45}, "net_spin_moment_μB_per_formula_unit": 3.84}, "without_it_on_the_same_k_points": {"sizes_of_spin_moments_μB": {"Pu": 3.61}, "net_spin_moment_μB_per_formula_unit": 4.0}, "list_of_orders": [{"order": "spins opposed in 3/4 of the Pu–Pu pairs at 6.37 Å", "energy_meV_per_magnetic_atom": -0.8}, {"order": "spins opposed in half of the Pu–Pu pairs at 6.37 Å", "energy_meV_per_magnetic_atom": -0.8}, {"order": "spins opposed in 1/4 of the Pu–Pu pairs at 6.37 Å", "energy_meV_per_magnetic_atom": -0.7}, {"order": "spins opposed in all of the Pu–Pu pairs at 6.37 Å", "energy_meV_per_magnetic_atom": -0.1}, {"order": "parallel spins", "energy_meV_per_magnetic_atom": 0}]}, "ground_state": {"method": "r²SCAN+U", "program": "dft", "energy_above_hull_meV_per_atom": 0}, "notes_on_the_results": {"notes": ["By their coarse meshes of k-points, the list's energies can be several meV off.", "The lowest orders that were compared lie within 1 meV per magnetic atom of each other, so in this method the crystal would order only below about 10 K, if at all, unless other pairs of spins couple more strongly.", "The magnetic order is undecided, since the lowest states are too close to rank with confidence. One of them has opposed spins and no net moment, and the values are for another.", "No state is clearly lower than this one, of those found from nine collinear starts. The list's distances and energies, per Pu, are from rougher runs with fewer k-points, on the structure relaxed from parallel spins. With the full k-points, and relaxed only where that promised a gain, the best other state lies 0.2 meV per Pu lower. That is so slight that parallel spins are shown by convention. The gap depends on the order: in r²SCAN+U and on the same k-points, another state, with opposed spins and no net moment, has a gap that is 0.08 eV wider.", "An order of the f orbitals strains the crystal by up to 0.7% and shifts atoms by up to 0.04 Å, which is averaged out in the structure that is given. Before that averaging, Pu has 8 O (2 at 2.32, 4 at 2.35 and 2 at 2.36 Å).", "The electrons with a U may settle in several states, and this is the lowest that a search found in this cell. The orbitals with a U have less symmetry than the starting structure, and the atoms were free to follow. A run that starts from free atoms' orbitals, with high parallel spins, ends instead in another insulating state. That lies 6 meV per atom above the lowest state that a search of the orbitals finds, with both on a starting guess that a learned potential had relaxed and DFT hadn't."]}}